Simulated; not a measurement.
{"formula": "Sr2IrCu3Sn4", "space_group": "P-4m2", "property": "Mössbauer parameters", "of": {"nucleus": "119Sn"}, "method": {"name": "r²SCAN", "program": "dft", "known_error": "In our tests its isomer shifts missed 27 measured ones by 0.12 mm/s on average, and its splittings were typically a quarter off, and too large for tin(II)."}, "notes": ["The parameters are for atoms at rest. Velocities are for the γ ray of 23.87 keV. The splitting has the sign of eQVzz, for the excited level's tabulated quadrupole moment Q of −132 mb (Stone, IAEA, INDC(NDS)-0833, 2021). A site's number counts its element's sites in the structure's order.", "The isomer shift is against CaSnO₃ or SnO₂, from the density at the nucleus by a straight line that is fitted to the measured shifts of 27 sites. How well it ranks similar crystals hasn't been tested.", "Spin–orbit coupling is left out, which can move the gradients at and beside Ir and Sn. In our tests it moved some heavy elements' by next to nothing, and Bi's in Bi₂Se₃ by over half.", "Where the asymmetry is near 1, the signs and Vzz's axis say little."], "values": {"sites": {"Sn1": {"isomer_shift_mm_per_s": 2.02, "quadrupole_splitting_mm_per_s": 1.35, "Vzz_1e21_V_per_m2": -16.3, "asymmetry": 0, "Vzz_axis": "along c"}, "Sn2": {"isomer_shift_mm_per_s": 2.03, "quadrupole_splitting_mm_per_s": 1.35, "Vzz_1e21_V_per_m2": -16.3, "asymmetry": 0, "Vzz_axis": "along c"}, "Sn3": {"isomer_shift_mm_per_s": 1.69, "quadrupole_splitting_mm_per_s": 0.58, "Vzz_1e21_V_per_m2": -6.22, "asymmetry": 0.9, "Vzz_axis": "at right angles to c"}}, "mean_isomer_shift_mm_per_s": 1.86}, "structure": {"cell": {"a": 4.537, "c": 10.791}, "sites": [["Sr", "2g", 0, 0.5, 0.2431], ["Ir", "1a", 0, 0, 0], ["Cu", "1b", 0.5, 0.5, 0], ["Cu", "2g", 0, 0.5, 0.6339], ["Sn", "1c", 0.5, 0.5, 0.5], ["Sn", "1d", 0, 0, 0.5], ["Sn", "2g", 0, 0.5, 0.8757]], "relaxed_in": "r²SCAN", "starting_structure": "a calculated one from the Alexandria database"}, "ground_state": {"method": "r²SCAN", "program": "dft", "energy_above_hull_meV_per_atom": 58, "magnetic_order": "none"}, "notes_on_the_results": {"notes": ["By Löwdin's projections, Sn1's valence shell holds 1.46 s and 2.93 p electrons, of which the p orbital along the axis of Vzz holds 1.16 electrons, and the two across it 0.89 each on average; Sn2's valence shell holds 1.46 s and 2.94 p electrons, of which the p orbital along the axis of Vzz holds 1.16 electrons, and the two across it 0.89 each on average; Sn3's valence shell holds 1.37 s and 3.04 p electrons, of which the p orbital along the axis of Vzz holds 0.99 electrons, and the two across it 1.03 each on average. These counts move charge from anions to cations, so they compare only between sites with like neighbours, and to about 0.03 electron. In our tests such counts followed large changes of a gradient, but not always those of about 10%. In a few test crystals an s electron was worth about +3.6 mm/s of shift, and a p electron −0.4."]}, "run_times": {"this_property": ["r²SCAN single point with electric field gradients (10 atoms, 1,800 k-points): 39 s on 16 vCPUs (AMD EPYC).", "r²SCAN single point with electric field gradients (10 atoms, 784 k-points): 65 s on 4 vCPUs (AMD EPYC).", "r²SCAN single point (10 atoms, 384 k-points): 42 s on 4 vCPUs (AMD EPYC).", "Together these used 18 vCPU-minutes."]}}